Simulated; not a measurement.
{"formula": "Na4HgP2", "space_group": "R-3m", "property": "point defect", "of": {"defect": "P vacancy"}, "method": {"name": "HSE06 supercell at one k-point, with the atoms held where r²SCAN+rVV10 left them after a search in PBEsol, and corrected for its size", "program": "VASP 6.6.1, with our DFT code for the band gap and the permittivities, our DFT code for the step to the valence-band top, and pydefect 0.10.1 for the correction", "known_error": "Seven anion vacancies' levels were 0.5 eV from measured ones on average. Any check of this hybrid's levels against measurement, here or in the notes, used r²SCAN's step from the supercell's highest filled level to the valence-band top. None was repeated with the hybrid's own step, which is used here. That step is calculated in our DFT code, and is taken to be the same in VASP."}, "notes": ["Charges from +3 to −1 were calculated, in a supercell of 56 atoms whose images lie 9.9 Å apart. There, at one mean-value k-point, away from Γ, VASP relaxed 13 defect structures with PBEsol, and then, with r²SCAN+rVV10, the best at each charge that the defect held. A relaxation stops, often at its first step in the second functional, once it is predicted to gain under 4 meV more in the first or 8 meV in the second, and that gain is counted. One that runs out of steps may have up to 50 meV left. The size correction (after Kumagai and Oba) uses a static permittivity of 6.9 to 11.9 by axis.", "The remaining notes are on the crystal's structure and ground state.", "Without spin–orbit coupling, a narrow gap in r²SCAN+rVV10 of a compound of Sb, Te, Hg or Tl can be too wide as well as too narrow."], "structure": {"cell": {"a": 4.949, "c": 25.442}, "sites": [["Na", "6c", 0, 0, 0.2066], ["Na", "6c", 0, 0, 0.4019], ["Hg", "3a", 0, 0, 0], ["P", "6c", 0, 0, 0.0937]], "relaxed_in": "r²SCAN+rVV10", "starting_structure": "a measured one from the Crystallography Open Database"}, "values": {"host_band_gap_eV": 1.58, "stable_charges": [1, 0], "transition_levels": [{"charges": "+1/0", "above_valence_band_eV": 1.27, "below_conduction_band_eV": 0.31}]}, "ground_state": {"method": "r²SCAN+rVV10", "program": "our DFT code", "energy_above_hull_meV_per_atom": 0, "magnetic_order": "none"}, "notes_on_the_results": {"notes": ["VASP then ran HSE06 on three of the defect's structures and on the perfect cell, with the atoms held. Those are the states that were stable in r²SCAN or might become so, and the hybrid hasn't tested any other charge. The valence-band top is the perfect cell's highest level, moved by HSE06's own step from its k-point to the true top, and the gap of 1.6 eV is HSE06's by our DFT code. These values leave out spin–orbit coupling, which narrows the ground state's gap by 0.06 eV. The step from the perfect cell's highest filled level to the valence-band top is 0.16 eV, by two HSE06 runs in our DFT code on r²SCAN+rVV10's structures: the perfect supercell at its one k-point, and the crystal's own cell on a k-mesh. Having only one k-point shifts that level, usually downwards through the exact exchange, and counting the step from it cancels that error.", "As the Fermi level rises through the gap, the defect's charge goes from +1 to 0. (+1/0) lies 1.27 eV above the valence-band top and 0.31 eV below the conduction-band bottom. No negative state was found to be stable in the gap (though the crossing (0/−1) lies only 0.14 eV inside the conduction band).", "Counting from the valence-band top, the study from r²SCAN+rVV10's energies, in the same gap, has (+1/0) at 1.25 eV.", "At a charge of +1, its nearest Hg (at first 2.38 Å away) moves about 0.4 Å inwards, and its nearest Na (at first 2.87 Å away) moves about 0.25 Å outwards. At a charge of 0, with one unpaired electron and 34% of the atoms' spin on one Hg and one Na, its nearest Hg (at first 2.38 Å away) moves about 0.4 Å inwards, and its nearest Na (at first 2.87 Å away) moves about 0.2 Å outwards."]}, "run_times": {"this_property": ["Our DFT code, r²SCAN single point, 2 runs (7 atoms): 5 s (50 k-points) and 8 s (256 k-points) on 4 vCPUs (AMD EPYC).", "Our DFT code, r²SCAN single point with band energies, 4 runs (7 atoms, 50 k-points): from 6 s (bands at 19 k-points) to 8 s (bands at 56 k-points) on 4 vCPUs (AMD EPYC), summing to 28 s.", "Our DFT code, HSE06 single point with band energies (7 atoms, 108 k-points, bands at 3 k-points): 36 s on 16 vCPUs (Intel Xeon).", "Our DFT code, r²SCAN single point with band energies (7 atoms, 108 k-points, bands at 4 k-points): 7 s on 4 vCPUs (Intel Xeon).", "Our DFT code, r²SCAN DFPT Γ-point phonons, permittivity and Born charges with their ground state (7 atoms, 108 k-points, further k-points of its own for the field's response): 50 s on 16 vCPUs (Intel Xeon).", "pydefect, finite-size charge corrections, 14 runs: 2 to 5 s each on 4 vCPUs, summing to 42 s.", "Our DFT code, HSE06 single point of the perfect supercell for the step to the valence-band top (56 atoms, 1 k-point): 33 s on 16 vCPUs (Intel Xeon).", "Our DFT code, HSE06 single point with band edges for the step to the valence-band top (7 atoms, 108 k-points): 53 s on 16 vCPUs (Intel Xeon).", "Its runs, timed or not, include those on the perfect crystal, and the semilocal search for the defect's structures."]}}